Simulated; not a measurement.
{"material": "amorphous SiO₂/largely crystalline HfO₂ with an oxide layer of Th, at 10.9×10¹⁴ cations/cm²", "family": "thinner and thicker dipole layers between amorphous silica and largely crystalline hafnia", "design": {"dopant": "Th", "codopant": null, "share": 50, "cations": 12}, "added_cations_1e14_per_cm2": {"Th": 10.88}, "method": "Learned potentials made this structure. NEP89 quenched the two films, and PET-MAD relaxed them, and then, with every mass set to 25 u, melted the middle of the stack at 5000 K, held it at 3200 K for 4.5 ps, cooled it to 1400 K in 9 ps and then to 100 K, and relaxed it. r²SCAN at 500 eV (PAW, Γ point, dipole correction) then relaxed it for up to 12 steps, towards 0.12 eV/Å. Atoms tagged 0 stayed where the potentials put them, and those tagged 2 moved as one body. The undoped stacks' and crystalline oxides' values were calculated beforehand in the DFT code, with the same PAW files. A threshold shift is the vacuum step of a blank, which is the same stack with a layer of HfO₂, less this stack's. The blank's layer has as many cations as this one. What HSE06 adds to the blank is taken from a blank with eight. No cell was tested for whether bonds still join the silica to the hafnia.", "check_against_measurements": "At this dose the method failed its check. With La, Al and Y, mean shifts from the blank were 0.37 V off, where predicting no shift gives 0.29, though the three came out in the measured order. From the stack with no layer, which wasn't the check's zero, they were 0.20 V off. The measured values were interpolated or scaled from other doses, and the other elements and quantities are unchecked at this one. No measured shift was compared for Th.", "limits": "There is no silicon channel, gate metal or fixed charge, and the layer was put at the interface by hand. The potentials have no explicit long-range electrostatics. PET-MAD's energies favour large dipoles more than r²SCAN's do, so it probably exaggerates differences between layers. The slab's free faces can set its gap. The melt's height is fixed by an assumed volume for each oxide, which the added thickness mostly repeats.", "note": "This is one small glass. Its step scatters from glass to glass by 0.6 to 1.2 V, depending on the layer, so only the mean of many is a prediction. A state's shares are as the DFT code divides it among the atoms, and another division would give other shares.", "zero_of_the_shifts": "The blank only adds HfO₂ to HfO₂, which should shift nothing, yet its vacuum step lies 0.41 ± 0.05 V from that of the stack with no layer, for an unknown cause. So the zero of these shifts is unsure by about that much, and those from the blank were mostly more negative than the measured ones.", "threshold_shift_of_all_cells_V": {"mean": -0.515, "standard_error": 0.069, "cells": 127, "mean_from_the_stack_with_no_layer": -0.105}, "r2SCAN": {"vacuum_step_hafnia_less_silica_eV": -1.435, "slab_gap_eV": 3.83, "highest_filled_state_shares": {"O": 0.88, "Si": 0.0, "Hf": 0.01, "Th": 0.11}, "lowest_empty_state_shares": {"O": 0.4, "Si": 0.0, "Hf": 0.59, "Th": 0.01}, "threshold_shift_V": -0.542, "largest_force_left_eV_per_angstrom": 1.221, "dopants": {"Th": {"effective_coordination_number": 5.83, "oxygen_bond_angstrom": 2.349, "share_of_its_oxygens_on_Si": 0.34, "share_of_its_oxygens_on_Hf": 0.37}}, "Si_O_Si_bridges": 44, "oxygens_on_one_Si": 9, "O_O_bonds": 0}, "structure_from_the_learned_potentials": {"cell_angstrom": [10.5, 10.5, 31.0], "elements": "O O Si O Si O O O O O Si Si O O O O O O O Si O O Si O O O O O Si O O O O Si O Si O Si O O Si O O O Si O O O Si O Si Si Si Si Si O O O O O O O O O Si Si Si Si O Si O Si Hf O O O Hf Hf O O O O O O Hf Hf O O O O O O O O O O O O O O O Hf Hf O O Hf Hf O O Hf Hf O O O Hf O O Hf Hf Hf O Hf O O O O O Hf O O Hf Hf O Hf O O O O Hf Hf O O Hf Hf O O O O Th O Th O O Th O O O O Th O O Th Th O O O O O O O O Th O Th Th Th O Th O Th", "tags": "000100110111100000111011001101010000010101100100101111111100111110000000112212212121222121111221222222112111122221221122112121122211211112121112111111111111111111111111111111111111", "positions_angstrom": [[3.497, 2.172, 6.286], [4.709, 10.22, 8.613], [0.591, 2.062, 8.648], [7.404, 2.554, 9.285], [2.102, 1.363, 6.297], [1.678, 7.81, 5.189], [0.797, 1.933, 10.233], [2.995, 4.351, 12.736], [9.574, 1.588, 8.305], [8.7, 0.632, 10.575], [6.78, 3.96, 9.742], [9.165, 5.328, 11.379], [5.434, 3.912, 10.604], [1.025, 2.388, 5.631], [9.637, 4.157, 6.379], [4.038, 8.484, 5.841], [7.383, 0.137, 8.256], [5.687, 0.768, 6.446], [8.37, 6.534, 12.29], [4.352, 4.494, 11.753], [10.078, 6.131, 10.302], [10.448, 8.305, 8.922], [4.598, 1.046, 9.602], [7.924, 4.606, 10.655], [1.365, 6.654, 7.569], [8.922, 6.267, 8.0], [8.166, 7.875, 10.088], [2.368, 7.687, 9.845], [2.509, 8.99, 5.947], [7.727, 9.397, 12.254], [2.26, 10.498, 5.421], [3.263, 1.39, 10.421], [4.19, 7.248, 8.217], [8.236, 1.189, 9.124], [9.948, 6.637, 5.654], [6.011, 10.142, 7.588], [7.526, 5.428, 5.96], [3.894, 6.969, 9.843], [5.747, 3.474, 6.361], [4.962, 2.896, 12.71], [4.978, 2.168, 6.901], [6.953, 0.187, 15.581], [1.117, 9.713, 14.094], [4.911, 2.234, 8.544], [9.001, 5.64, 6.508], [7.286, 1.487, 12.705], [5.216, 6.1, 6.321], [1.629, 1.094, 7.845], [0.674, 0.728, 13.738], [0.963, 3.523, 8.008], [5.007, 7.278, 12.648], [9.363, 7.154, 9.251], [5.654, 1.464, 12.338], [1.845, 1.06, 11.12], [8.511, 8.093, 11.685], [3.622, 5.522, 10.52], [5.224, 5.611, 12.676], [1.59, 1.578, 12.666], [6.573, 4.87, 8.414], [2.074, 9.091, 7.499], [5.719, 1.014, 10.761], [4.86, 7.674, 10.99], [9.59, 0.707, 13.168], [9.299, 4.246, 14.803], [8.354, 0.393, 12.127], [6.244, 4.941, 6.807], [4.938, 7.596, 6.849], [1.471, 7.997, 8.495], [6.199, 8.6, 7.121], [1.042, 6.544, 5.97], [1.518, 5.007, 5.686], [0.704, 3.779, 6.406], [6.403, 9.915, 21.505], [7.161, 1.669, 18.104], [6.314, 6.586, 23.996], [9.814, 4.063, 23.806], [5.877, 5.186, 18.067], [8.064, 5.471, 24.288], [8.06, 9.35, 25.742], [9.683, 6.489, 20.67], [6.314, 4.062, 23.804], [4.087, 8.014, 21.12], [2.813, 6.586, 23.998], [1.128, 0.24, 22.168], [4.563, 5.472, 24.288], [1.062, 0.223, 24.274], [8.067, 6.911, 25.808], [4.105, 6.16, 17.754], [9.813, 1.343, 23.988], [0.636, 2.727, 21.629], [7.992, 4.859, 18.112], [4.709, 3.565, 17.706], [0.483, 6.087, 17.334], [4.561, 9.351, 25.746], [4.564, 6.91, 25.811], [6.085, 9.559, 19.565], [6.311, 9.314, 23.793], [4.562, 4.097, 25.757], [9.814, 6.588, 23.986], [4.561, 1.655, 25.803], [9.814, 9.317, 23.791], [6.314, 8.061, 25.379], [6.339, 6.377, 21.345], [4.557, 10.427, 22.214], [2.813, 9.312, 23.792], [9.493, 6.128, 18.624], [9.885, 1.022, 21.304], [8.539, 2.809, 21.12], [2.843, 4.556, 20.348], [1.062, 5.471, 24.287], [9.814, 8.059, 25.373], [1.064, 4.097, 25.759], [1.063, 1.655, 25.805], [2.393, 2.344, 18.397], [2.813, 8.06, 25.379], [2.812, 1.338, 23.987], [1.365, 7.989, 21.814], [8.622, 2.855, 18.799], [9.813, 2.804, 25.386], [6.313, 2.804, 25.385], [5.863, 8.43, 16.876], [2.771, 9.612, 21.61], [8.062, 4.097, 25.761], [9.648, 2.637, 17.132], [2.812, 4.061, 23.803], [4.603, 5.641, 22.158], [6.772, 3.285, 14.898], [4.562, 0.222, 24.272], [1.058, 6.91, 25.808], [6.313, 1.338, 23.99], [6.322, 3.088, 21.684], [2.514, 3.382, 21.87], [8.063, 1.655, 25.807], [2.697, 6.494, 21.231], [9.946, 1.355, 19.334], [5.993, 5.437, 16.086], [7.877, 5.21, 22.131], [1.062, 9.35, 25.745], [9.754, 8.181, 21.776], [8.063, 0.225, 24.273], [0.559, 1.742, 15.003], [7.497, 8.04, 21.683], [9.825, 4.441, 21.491], [2.813, 2.804, 25.382], [4.542, 10.471, 17.48], [10.039, 8.447, 11.938], [10.114, 4.426, 12.236], [6.197, 4.223, 20.126], [1.612, 8.086, 12.383], [6.042, 6.755, 19.445], [0.148, 8.161, 16.029], [1.705, 9.388, 17.118], [9.063, 7.963, 18.023], [2.374, 4.776, 18.063], [9.805, 9.591, 20.561], [2.308, 6.916, 19.387], [3.131, 10.303, 19.794], [10.178, 4.286, 19.512], [0.984, 4.398, 14.011], [1.693, 9.985, 11.212], [4.064, 1.496, 15.395], [4.684, 1.532, 18.924], [4.517, 3.502, 15.058], [3.657, 7.9, 13.314], [8.147, 0.251, 22.209], [1.195, 5.222, 22.197], [6.302, 1.356, 20.745], [8.678, 7.413, 15.362], [6.176, 7.737, 13.646], [4.333, 2.665, 21.708], [5.0, 0.259, 13.146], [7.545, 9.677, 17.612], [0.937, 6.694, 14.141], [4.175, 8.362, 18.597], [7.512, 5.812, 14.567], [0.919, 0.979, 17.439], [9.576, 10.309, 16.529], [8.488, 2.041, 15.252], [2.428, 4.276, 15.797], [4.952, 9.866, 15.134]]}, "structure_after_r2SCAN": {"cell_angstrom": [10.5, 10.5, 31.0], "elements": "O O Si O Si O O O O O Si Si O O O O O O O Si O O Si O O O O O Si O O O O Si O Si O Si O O Si O O O Si O O O Si O Si Si Si Si Si O O O O O O O O O Si Si Si Si O Si O Si Hf O O O Hf Hf O O O O O O Hf Hf O O O O O O O O O O O O O O O Hf Hf O O Hf Hf O O Hf Hf O O O Hf O O Hf Hf Hf O Hf O O O O O Hf O O Hf Hf O Hf O O O O Hf Hf O O Hf Hf O O O O Th O Th O O Th O O O O Th O O Th Th O O O O O O O O Th O Th Th Th O Th O Th", "tags": "000100110111100000111011001101010000010101100100101111111100111110000000112212212121222121111221222222112111122221221122112121122211211112121112111111111111111111111111111111111111", "positions_angstrom": [[3.497, 2.172, 6.286], [4.709, 10.22, 8.613], [0.591, 2.062, 8.648], [7.416, 2.558, 9.264], [2.102, 1.363, 6.297], [1.678, 7.81, 5.189], [0.814, 1.918, 10.227], [2.872, 4.219, 12.596], [9.574, 1.588, 8.305], [8.676, 0.635, 10.58], [6.741, 3.937, 9.721], [9.161, 5.283, 11.277], [5.385, 3.862, 10.546], [1.025, 2.388, 5.631], [9.637, 4.157, 6.379], [4.038, 8.484, 5.841], [7.383, 0.137, 8.256], [5.687, 0.768, 6.446], [8.421, 6.466, 12.251], [4.252, 4.387, 11.659], [10.097, 6.147, 10.266], [10.448, 8.305, 8.922], [4.601, 1.04, 9.592], [7.856, 4.642, 10.646], [1.365, 6.654, 7.569], [8.922, 6.267, 8.0], [8.131, 7.84, 10.073], [2.352, 7.628, 9.827], [2.509, 8.99, 5.947], [7.62, 9.352, 12.205], [2.26, 10.498, 5.421], [3.27, 1.33, 10.434], [4.19, 7.248, 8.217], [8.236, 1.189, 9.124], [9.948, 6.637, 5.654], [6.011, 10.142, 7.588], [7.526, 5.428, 5.96], [3.862, 6.893, 9.797], [5.747, 3.474, 6.361], [4.915, 2.873, 12.647], [4.978, 2.168, 6.901], [6.737, 0.01, 15.494], [1.12, 9.62, 14.003], [4.911, 2.234, 8.544], [9.001, 5.64, 6.508], [7.186, 1.381, 12.754], [5.216, 6.1, 6.321], [1.629, 1.094, 7.845], [0.608, 0.627, 13.712], [0.963, 3.523, 8.008], [4.95, 7.194, 12.566], [9.35, 7.17, 9.238], [5.569, 1.431, 12.288], [1.828, 0.982, 11.085], [8.442, 8.055, 11.68], [3.559, 5.441, 10.43], [5.074, 5.511, 12.642], [1.562, 1.456, 12.651], [6.573, 4.87, 8.414], [2.074, 9.091, 7.499], [5.759, 1.015, 10.715], [4.83, 7.578, 10.931], [9.523, 0.619, 13.14], [9.146, 4.04, 14.478], [8.278, 0.328, 12.098], [6.244, 4.941, 6.807], [4.938, 7.596, 6.849], [1.471, 7.997, 8.495], [6.199, 8.6, 7.121], [1.042, 6.544, 5.97], [1.518, 5.007, 5.686], [0.704, 3.779, 6.406], [5.513, 10.164, 21.089], [6.962, 1.553, 17.75], [5.447, 6.759, 23.683], [8.947, 4.236, 23.494], [5.405, 5.449, 17.819], [7.197, 5.644, 23.976], [7.193, 9.523, 25.429], [8.862, 6.556, 20.397], [5.447, 4.235, 23.492], [3.138, 8.164, 20.642], [1.947, 6.758, 23.685], [0.231, 0.308, 21.882], [3.696, 5.645, 23.975], [0.195, 0.396, 23.961], [7.2, 7.084, 25.496], [3.509, 6.177, 17.604], [8.946, 1.516, 23.675], [-0.189, 2.815, 21.52], [7.504, 4.875, 17.971], [4.485, 3.665, 17.397], [-0.046, 5.894, 16.924], [3.694, 9.524, 25.433], [3.697, 7.083, 25.498], [5.199, 9.877, 19.14], [5.444, 9.487, 23.48], [3.695, 4.27, 25.444], [8.947, 6.762, 23.674], [3.694, 1.828, 25.49], [8.947, 9.49, 23.478], [5.447, 8.234, 25.066], [5.555, 6.502, 21.035], [3.67, 10.559, 21.857], [1.947, 9.485, 23.479], [9.074, 6.087, 18.351], [9.048, 1.168, 21.062], [7.804, 2.948, 20.674], [2.146, 4.586, 20.14], [0.196, 5.644, 23.974], [8.947, 8.232, 25.06], [0.197, 4.27, 25.446], [0.196, 1.828, 25.492], [2.103, 2.354, 18.069], [1.947, 8.233, 25.066], [1.946, 1.511, 23.674], [0.483, 8.116, 21.443], [8.318, 2.889, 18.452], [8.947, 2.978, 25.073], [5.446, 2.977, 25.072], [5.296, 8.62, 16.755], [1.878, 9.716, 21.239], [7.195, 4.27, 25.448], [9.489, 2.67, 16.926], [1.945, 4.234, 23.49], [3.747, 5.966, 21.866], [6.673, 3.342, 14.875], [3.695, 0.395, 23.96], [0.192, 7.083, 25.496], [5.446, 1.511, 23.677], [5.486, 3.257, 21.382], [1.742, 3.434, 21.618], [7.196, 1.828, 25.494], [1.839, 6.565, 20.914], [9.573, 1.421, 19.174], [5.607, 5.596, 15.84], [7.096, 5.356, 21.867], [0.195, 9.523, 25.432], [8.86, 8.307, 21.438], [7.196, 0.398, 23.96], [0.507, 1.58, 15.0], [6.644, 8.247, 21.38], [9.041, 4.545, 21.229], [1.946, 2.977, 25.07], [3.158, 10.306, 17.044], [9.943, 8.482, 11.972], [10.124, 4.273, 11.973], [5.336, 4.591, 19.981], [1.532, 7.991, 12.277], [5.52, 7.034, 19.148], [-0.21, 7.971, 15.707], [1.203, 8.778, 17.104], [8.72, 7.927, 17.824], [1.774, 4.701, 17.796], [8.738, 9.727, 20.217], [1.385, 6.782, 19.064], [1.872, 10.39, 19.402], [9.748, 4.353, 19.319], [0.819, 4.214, 13.855], [1.645, 9.909, 11.093], [4.52, 1.628, 15.696], [4.318, 1.553, 18.026], [4.393, 3.684, 14.935], [3.62, 7.847, 13.259], [7.205, 0.545, 21.896], [0.376, 5.348, 21.906], [5.346, 1.615, 20.294], [8.332, 7.196, 15.276], [6.204, 7.6, 13.445], [3.618, 2.903, 21.85], [4.726, 0.258, 12.977], [7.267, 9.568, 17.492], [0.769, 6.574, 13.899], [3.342, 8.376, 18.255], [7.34, 5.595, 14.35], [0.731, 0.611, 17.537], [9.316, 10.239, 16.441], [8.296, 1.884, 15.166], [2.229, 4.241, 15.605], [4.683, 9.835, 14.964]]}, "run_times": ["melt and quench of 2 cells with the learned potential PET-MAD, 64 runs (180 atoms): 2,198 to 5,347 s each on 4 vCPUs (AMD EPYC, Intel Xeon).", "r²SCAN relaxation, 127 runs (180 atoms): 214 to 1,680 s each on 16 vCPUs (AMD EPYC, Intel Xeon).", "HSE06 single point, 4 runs (180 atoms): 546 to 1,137 s each on 16 vCPUs (AMD EPYC, Intel Xeon)."]}